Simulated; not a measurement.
{"formula": "Li2Si2O5", "space_group": "Pbcn", "property": "Bader charges", "method": {"name": "r²SCAN, with Bader's analysis of the density", "program": "our DFT code", "known_error": "In our tests on over 100 crystals, our DFT code's and VASP's mean charges of an element differed by 0.01 e in the median, and by about 0.3 e at most, in perchlorates, where our DFT code's match a calculation with all the electrons."}, "notes": ["A Bader charge is not an oxidation state: in a salt it's usually smaller, and in an alloy it also counts how the atoms share the space.", "Our own script averages the atoms' charges, and gives any maximum of the density on a bond between two like atoms of a non-metal or metalloid to those atoms.", "The remaining notes are on the crystal's structure and ground state.", "The gap in r²SCAN is typically 20 to 30% too narrow, by our tests."], "values": {"mean_charges_e": {"Li": 0.9, "Si": 3.34, "O": -1.69}, "mean_basin_volumes_Å3": {"Li": 3.1, "Si": 2.8, "O": 17.5}}, "structure": {"cell": {"a": 5.66, "b": 4.789, "c": 14.639}, "sites": [["Li", "8d", 0.0983, 0.192, 0.0509], ["Si", "8d", 0.0937, 0.3072, 0.8519], ["O", "4c", 0, 0.7568, 0.25], ["O", "8d", 0.0763, 0.2111, 0.5681], ["O", "8d", 0.1495, 0.3561, 0.3614]], "relaxed_in": "r²SCAN", "starting_structure": "a measured one from the Crystallography Open Database"}, "ground_state": {"method": "r²SCAN", "program": "our DFT code", "energy_above_hull_meV_per_atom": 2, "magnetic_order": "none"}, "run_times": {"this_property": ["Our DFT code, r²SCAN single point with Bader charges (36 atoms, 100 k-points): 16 s on 16 vCPUs (AMD EPYC)."]}}